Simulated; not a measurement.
{"formula": "K2ZrI6", "space_group": "R-3", "property": "effective masses", "method": {"name": "r²SCAN+rVV10 without spin–orbit coupling or phonons, as the bare bands' conductivity masses, averaged over each edge's carriers at 300 K", "program": "The DFT code and BoltzTraP2 26.3.1", "known_error": "In our tests against HSE06 with spin–orbit coupling, r²SCAN's mean masses were 8% off for the electrons of 12 semiconductors and 13% off for the holes of nine, which were mostly too light."}, "notes": ["A carrier's mass is the harmonic mean over directions.", "The distance to the next band is the least at one k-point, among the states within 0.1 eV of the edge.", "Spin–orbit coupling on its heavy atoms can change the masses markedly.", "Coordinates of k are in the reciprocal axes of the conventional cell.", "The remaining notes are on the crystal's structure and ground state.", "The gap of a halide in r²SCAN+rVV10 is typically 25 to 35% too narrow, by our tests.", "With spin–orbit coupling a gap in r²SCAN+rVV10 is usually too narrow, so it needn't be nearer the real one than the gap without."], "caution": "The crystal's structure or ground state is in some doubt; see the notes after the results.", "structure": {"cell": {"a": 8.135, "c": 19.337}, "sites": [["K", "6c", 0, 0, 0.2691], ["Zr", "3a", 0, 0, 0], ["I", "18f", 0.0892, 0.3231, 0.0849]], "relaxed_in": "r²SCAN+rVV10", "starting_structure": "a calculated one, made by putting other elements into a structure from the Materials Project or the Crystallography Open Database and relaxing it with the learned potential PET-OMat"}, "values": {"electron_mass_mₑ": 2.0, "electron_masses_by_direction_mₑ": {"in the ab plane": 2.0, "along c": 1.8}, "electron_density_of_states_mass_mₑ": 6.0, "effective_density_of_conduction_states_at_300_K_per_cm3": 3.7e+20, "conduction_bottom_at": "zone-boundary point k = (0, 0.5, 1)", "distance_to_the_next_conduction_band_eV": 0.0, "hole_mass_mₑ": 0.98, "hole_masses_by_direction_mₑ": {"in the ab plane": 1.9, "along c": 0.5}, "hole_density_of_states_mass_mₑ": 1.1, "effective_density_of_valence_states_at_300_K_per_cm3": 2.9e+19, "valence_top_at": "Γ", "distance_to_the_next_valence_band_eV": 0.05}, "ground_state": {"method": "r²SCAN+rVV10", "program": "dft", "energy_above_hull_meV_per_atom": 19, "magnetic_order": "none"}, "notes_on_the_results": {"notes": ["The remaining notes are on the crystal's structure and ground state.", "The crystal's relaxation moved far from the starting structure.", "The crystal's strongest bonds, judged by their lengths, formed layers before its relaxation, and now form a three-dimensional network.", "The crystal lies 19 meV per atom above another structure of this formula, one from Alexandria in space group P2_1/c."]}, "run_times": {"this_property": ["r²SCAN+rVV10 single point with band energies (9 atoms, 3×3×3 k-mesh, bands at 30 k-points): 27 s on 4 vCPUs (Intel Xeon).", "r²SCAN+rVV10 single point with band energies, 5 runs (9 atoms, 3×3×3 k-mesh): from 5 s (bands at 44 k-points) to 74 s (bands at 220 k-points) on 16 vCPUs, summing to 2.0 min.", "BoltzTraP2, band interpolation and Boltzmann transport (9 atoms, 9 bands, 530 irreducible k-points): 26 s on 4 vCPUs (AMD EPYC).", "Together these used 36 vCPU-minutes."]}}